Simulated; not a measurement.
{"title": "Diffusion of Rh through TiN, by N vacancies", "series": ["Guests in TiN, on the N site", "Rh in conducting nitrides, on a non-metal's site"], "method": "Plane-wave PAW DFT in our DFT code, in a neutral periodic cell of the ideal crystal, of fixed size, at 0 K, with no zero-point energy or spin–orbit coupling. The learned potential PET-OMat-S 1.0 proposed starting structures, and gives none of the values. r²SCAN relaxed them with quicker settings: a 2×2×2 k-mesh, a smearing of 0.2 eV, coarser grids, larger cores for a host's late metals, and plane waves that fade out around 390 eV. r²SCAN's energies are single points at those structures, on a 6×6×6 mesh (interpolated from a coarser one) with that cutoff at 510 eV and a search for lower electronic and magnetic states, and are extrapolated from a smearing of 0.1 eV to none. PBEsol, RPBE and optB86b-vdW gave single points on the coarse mesh, with spin only where r²SCAN has moments and with those structures stretched to each one's own lattice, and take r²SCAN's correction for the mesh.", "search": "The potential found 3 forms and tried 25 paths between them. r²SCAN then made 4 relaxations, screened the saddles that could matter by single points, and made 4 climbing-image elastic bands, from bent starts. No saddle's vibrations were calculated. The search allows one vacancy, within 5.4 Å of the guest, and at most one host atom on a wrong site, so it leaves out clusters of vacancies. This is diffusion through the perfect lattice, while in a real film grain boundaries are often much faster.", "definitions": "The migration barrier is the highest saddle of the lowest path found on which the guest can travel without end, over the defect's lowest form. The pair has to travel as a whole, so the vacancy must also get round the guest, or leave it and come back. A binding energy is positive where the two attract. The activation energies are the highest saddle over the lone guest on its site, with and without the cost of making the vacancy, and hold at low temperature while few guests are paired. But where a vacancy costs less than the binding energy, most guests on these sites are paired in equilibrium, so the one with equilibrium vacancies counts from the pair, and equals the migration barrier. Clusters aren't allowed for. A guest that prefers another sort of site has to pay that difference too. A removed host atom goes to a reservoir at either of two limits. Each is where the host meets that pure element (hexagonal close-packed Ti; N₂ gas) or, if that comes first, where the other element's vacancies cost nothing. Each method has its own limits, which are named as in r²SCAN. These are outer bounds, which ignore antisites, the host's other compounds and any that the guest would form. A relaxation volume is by how much the defect would swell a free crystal, and directions are on the conventional cell's three axes.", "known_errors": "Against measurements, the main method's activation energies with equilibrium vacancies, taken at a pure element's chemical potential or midway between the two and not at these records' narrower limits, were 51% off on average (2.25 eV, and at worst 101% too high, for Mo in MoSi₂) for 10 cases in TiC, ZrC, NbC, NiAl, MoSi₂, TiSi₂, CoSi₂ and TiN, and 9 were too high. That misses our mark for the values. The other functionals erred alike. The cell's size and the search's limits explain a part. The rest, which wasn't tested, is probably that real samples are off stoichiometry, and diffuse by clusters of defects or along boundaries. So diffusion in a real film may be many decades faster. The barrier wasn't checked apart from the other terms. In tests, a final mesh 1.6 times as dense moved 9 barriers by 0.01 eV on average (0.4% of their size, and 0.03 eV at most), and 21 vacancies' formation energies by 0.03 eV on average (1.4% of their size, and 0.13 eV at most). Cells of twice the size moved 14 barriers by 0.09 eV on average (3.0% of their size, and 0.39 eV at most), and 12 vacancies' formation energies by 0.07 eV on average (2.3% of their size, and 0.29 eV at most). VASP in our DFT code's place moved 7 barriers by 0.01 eV on average (0.3% of their size, and 0.02 eV at most), and 4 vacancies' formation energies by 0.01 eV on average (0.3% of their size, and 0.02 eV at most). The search can miss a lower path or form. Of 53 routes that a test searched again, twice as hard and with other potentials, 4 ended with a saddle or a resting form over 0.1 eV lower, and 2 with one that much higher, by up to 23% of the barrier. Binding energies are less sure in proportion. The denser mesh moved 7 of them by 0.03 eV on average (9% of their size, and 0.06 eV at most), and the larger cells moved 10 by 0.04 eV (10%, and 0.14 eV at most).", "host": {"name": "TiN", "structure": "rock salt", "space_group": "Fm-3m (225)", "r²SCAN lattice constants, Å": [4.232, 4.232, 4.232], "r²SCAN bulk modulus, GPa": 296, "supercell": "128 sites, at least 11.97 Å from their images", "formation energy, eV per atom": {"r²SCAN": -1.95, "PBEsol": -1.93, "RPBE": -1.52, "optB86b-vdW": -1.94}, "r²SCAN mean Bader charges, e": {"Ti": 1.83, "N": -1.83}, "r²SCAN chemical potentials, in eV from the pure elements'": {"Ti-rich (where N vacancies cost nothing)": {"Ti": -0.89, "N": -3.01}, "N-rich (where Ti vacancies cost nothing)": {"Ti": -3.11, "N": -0.8}}}, "values": {"migration barrier, eV": {"r²SCAN": 3.42, "PBEsol": 3.36, "RPBE": 2.99, "optB86b-vdW": 3.36}, "vacancy's formation energy, eV": {"against pure N": {"r²SCAN": 3.01, "PBEsol": 2.77, "RPBE": 2.05, "optB86b-vdW": 2.93}, "Ti-rich (where N vacancies cost nothing)": {"r²SCAN": 0.0, "PBEsol": 0.0, "RPBE": 0.0, "optB86b-vdW": 0.0}, "N-rich (where Ti vacancies cost nothing)": {"r²SCAN": 2.22, "PBEsol": 2.54, "RPBE": 1.76, "optB86b-vdW": 2.52}}, "activation energy with equilibrium vacancies, eV": {"Ti-rich (where N vacancies cost nothing)": {"r²SCAN": 3.42, "PBEsol": 3.36, "RPBE": 2.99, "optB86b-vdW": 3.36}, "N-rich (where Ti vacancies cost nothing)": {"r²SCAN": 5.59, "PBEsol": 5.84, "RPBE": 4.71, "optB86b-vdW": 5.83}}, "binding energy of the lowest pair, eV": {"r²SCAN": 0.05, "PBEsol": 0.05, "RPBE": 0.05, "optB86b-vdW": 0.04}, "activation energy at a fixed concentration of vacancies, eV": {"r²SCAN": 3.37, "PBEsol": 3.3, "RPBE": 2.94, "optB86b-vdW": 3.32}, "r²SCAN binding energy of a pair 5.18 Å apart, eV": 0.05, "the path's highest hop that moves the guest": {"in which": "the guest moves 2.67 Å", "its top over the lowest pair, eV": {"r²SCAN": 1.08, "PBEsol": 1.15, "RPBE": 0.97, "optB86b-vdW": 1.19}}, "directions": "That barrier is for travel in all three dimensions.", "agreement": "r²SCAN, PBEsol, RPBE and optB86b-vdW put the migration barrier from 2.99 to 3.42 eV, a spread of 13% of r²SCAN's value."}, "rates": {"about": "Each is log₁₀ of a rate in s⁻¹, as ν exp(−E/kT) with that functional's energy. ν is 11 THz, the frequency in a sine-shaped well of the limiting hop's r²SCAN height, length and mass. That leaves out the entropy and the number of equivalent hops, which can add two or more decades, and an error of 0.1 eV is 0.75 decades at 400 °C.", "one pair's passages over the highest saddle": {"100 °C": {"r²SCAN": -33.1, "PBEsol": -32.3, "RPBE": -27.3, "optB86b-vdW": -32.4}, "400 °C": {"r²SCAN": -12.5, "PBEsol": -12.1, "RPBE": -9.3, "optB86b-vdW": -12.1}, "800 °C": {"r²SCAN": -3.0, "PBEsol": -2.7, "RPBE": -1.0, "optB86b-vdW": -2.7}}}, "the lowest form, in r²SCAN": {"form": "The guest is on a site of N, 0.01 Å from its centre. Empty site: N (5.2 Å from the guest).", "guest's nearest atoms' distances, Å": {"Ti": [2.32, 2.32, 2.33, 2.33, 2.33, 2.33]}, "guest's moment, μB": 0.0, "relaxation volume, Å³": 13.2, "atoms around the guest (x y z from it, Å)": "Ti -2.32 0.00 0.00; Ti 0.01 -2.32 0.00; Ti 0.00 2.33 0.00; Ti 2.33 0.00 0.00; Ti 0.01 0.01 -2.33; Ti 0.02 0.02 2.33; N -2.13 -2.13 -0.01; N -2.14 0.00 2.13; N 0.00 -2.14 2.13; N -2.13 0.00 -2.14; N 2.14 2.14 -0.01; N 0.00 -2.14 -2.14; N -2.13 2.14 0.00; N 2.14 -2.14 0.00; N 0.01 2.14 2.14; N 2.14 0.01 2.14; N 0.00 2.14 -2.14; N 2.14 0.00 -2.14"}, "the highest saddle, in r²SCAN": {"on a hop in which": "an atom of N moves 3.01 Å", "that atom's nearest atoms' distances, Å": {"Ti": [1.86, 1.88, 2.13, 2.22], "Rh": [2.15]}, "guest's nearest atoms' distances, Å": {"N": [2.15, 2.62], "Ti": [2.22, 2.23, 2.25, 2.62, 2.63, 2.79]}, "guest's Bader charge, e": -1.19, "guest's Bader volume, Å³": 18.4, "guest's moment, μB": 0.0, "relaxation volume, Å³": 19.7, "atoms around the guest (x y z from it, Å)": "N -0.55 0.69 1.97; Ti -2.05 -0.40 -0.76; Ti 0.41 2.05 -0.76; Ti 0.72 -0.70 2.01; Ti 0.36 -2.53 -0.57; N -1.80 1.81 -0.59; Ti 2.55 -0.35 -0.57; Ti 0.37 -0.35 -2.75; Ti -1.88 1.89 1.48; N 0.38 -2.58 1.61; N 2.59 -0.36 1.61; N -1.79 -2.45 -0.56; N 2.46 1.81 -0.56; N -1.80 -0.33 -2.72; N 0.34 1.81 -2.72; Ti -1.76 -2.52 1.54; Ti 2.54 1.77 1.54"}, "path": {"about": "Energies here are r²SCAN's with the quicker settings, over form A, which is the lowest with the final ones. These hops can be repeated without end, and each round advances the guest by 1.5 Å along [1 0 -1] on average.", "forms": {"A": {"energy, eV": 0.0, "form": "The guest is on a site of N, 0.01 Å from its centre. Empty site: N (5.2 Å from the guest)."}, "B": {"energy, eV": 0.07, "form": "The guest is on a site of N, 0.16 Å from its centre. Empty site: N (2.8 Å from the guest)."}}, "hops": [{"from": "B", "to": "B", "in which": "an atom of N moves 3.01 Å", "top, eV": 3.46}, {"from": "B", "to": "B", "in which": "the guest moves 2.67 Å", "top, eV": 1.1}]}, "run_times": ["r²SCAN relaxation of the perfect supercell, in our DFT code (128 atoms): 56 s on 16 vCPUs (AMD EPYC).", "r²SCAN single points at the full cutoff, on the fine mesh with a search for lower electronic states, and on the coarse mesh, in our DFT code, 2 runs (127 to 128 atoms): 344 to 346 s each on 32 vCPUs (AMD EPYC).", "single points in PBEsol, RPBE, optB86b-vdW, in our DFT code, 2 runs (127 to 128 atoms): 116 to 128 s each on 8 vCPUs (AMD EPYC).", "relaxations of a reference crystal or molecule in each functional, in our DFT code, 8 runs (1 to 2 atoms): 6 to 13 s each on 8 vCPUs (AMD EPYC).", "a search for forms and paths with the learned potential PET-OMat-S 1.0, which only proposes structures (127 atoms): 293 s on 8 vCPUs (AMD EPYC).", "a stretch of the search for the lowest path, which is many r²SCAN relaxations and elastic bands, in our DFT code (127 atoms): 107 s on one H100.", "r²SCAN single points at the full cutoff, on the fine mesh with a search for lower electronic states, and on the coarse mesh, in our DFT code, 6 runs (127 to 128 atoms): 34 to 38 s each on one H100.", "single points in PBEsol, RPBE, optB86b-vdW, in our DFT code, 2 runs (127 to 128 atoms): 12 to 35 s each on one H100.", "a search for single sites' forms with the learned potential PET-OMat-S 1.0, which only proposes structures, 2 runs (127 to 128 atoms): 74 to 340 s each on 4 vCPUs (AMD EPYC).", "r²SCAN relaxations of one site, in our DFT code, 2 runs (127 to 128 atoms): 56 to 230 s each on 8 vCPUs (AMD EPYC, Intel Xeon 6975P-C)."]}